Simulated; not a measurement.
{"formula": "(N2H6)(H2PO4)2", "space_group": "P2_1/c", "property": "orbital make-up of the electronic states", "method": {"name": "r²SCAN+rVV10, with Löwdin's projections of the states", "program": "our DFT code", "known_error": "In our tests on 61 crystals, our DFT code and VASP agreed within 0.05 eV on a centre and 1 point on a share nine times in ten, but another choice of orbitals often changes a share by 10 to 60% of itself, and typically moves a centre by 0.1 eV, or by 0.3 for an early metal's d and 0.7 for a metal's p."}, "notes": ["Our DFT code projects the states on free atoms' orbitals, made orthogonal by Löwdin's method, and our own script averages over energy, so counts and shares are approximate.", "A shell's centre is the mean energy of the middle 80% of its filled states, over all its element's atoms, and its marks are the means around their 10% and 90% points. Its count includes its share of the bonds, so a formally empty shell has one too.", "What a shell has below the lowest energy that is counted, as in the 2s bands of N, O and F, is left out, so its count can be short.", "Energies are from the valence-band top, and states are counted down to −12 eV. A shell may have gaps between its marks, so its centre is a mean and needn't be a level. Weight in a distant band can pull a mark far out, and the centre too.", "The shares of the highest filled and the lowest empty state are means over any states that are degenerate with them. Those within 0.3 eV can differ, since a flatter band nearby can outweigh that state.", "The remaining notes are on the crystal's structure and ground state.", "In a crystal of molecules, the gap in r²SCAN+rVV10 was typically 35 to 45% narrower than by G₀W₀ in our tests."], "caution": "Some of these results are doubtful; see the notes after them.", "structure": {"cell": {"a": 4.416, "b": 7.878, "c": 10.602, "beta": 100.65}, "sites": [["N", "4e", -0.0139, 0.0828, 0.027], ["H", "4e", 0.0548, 0.5476, 0.1382], ["H", "4e", 0.0432, 0.0729, 0.127], ["H", "4e", 0.1452, 0.16, 0.9904], ["H", "4e", 0.2406, 0.6253, 0.5034], ["H", "4e", 0.3425, 0.6557, 0.7995], ["P", "4e", 0.4847, 0.1627, 0.3249], ["O", "4e", 0.2333, 0.5676, 0.0936], ["O", "4e", 0.2224, 0.036, 0.2852], ["O", "4e", 0.415, 0.723, 0.3032], ["O", "4e", 0.4077, 0.1873, 0.9012]], "relaxed_in": "r²SCAN+rVV10", "starting_structure": "a measured one from the Crystallography Open Database"}, "values": {"filled_shells": {"N 2p": {"electrons_per_atom": 3.8, "centre_eV": -6.99, "lower_mark_eV": -8.9, "upper_mark_eV": -3.0}, "H 1s": {"electrons_per_atom": 0.4, "centre_eV": -7.02, "lower_mark_eV": -8.9, "upper_mark_eV": -4.3}, "P 3p": {"electrons_per_atom": 1.1, "centre_eV": -4.85, "lower_mark_eV": -7.5, "upper_mark_eV": -2.2}, "O 2p": {"electrons_per_atom": 5.0, "centre_eV": -2.5, "lower_mark_eV": -7.0, "upper_mark_eV": -0.3}}, "shares_within_0.3_eV_of_the_valence_band_top_percent": {"O 2p": 96, "N 2p": 3, "the rest": 1}, "shares_within_0.3_eV_of_the_conduction_band_bottom_percent": {"H 1s": 42, "N 2p": 6, "O 2p": 3, "P 3p": 1, "the rest": 48}, "shares_of_the_highest_filled_state_percent": {"O 2p": 95, "N 2p": 3, "the rest": 1}, "shares_of_the_lowest_empty_state_percent": {"H 1s": 47, "O 2p": 2, "N 2p": 2, "the rest": 49}}, "ground_state": {"method": "r²SCAN+rVV10", "program": "our DFT code", "energy_above_hull_meV_per_atom": 63, "magnetic_order": "none"}, "notes_on_the_results": {"notes": ["The rest of the states lies in shells that aren't named, such as most elements' outer s, or in no orbital, as between the atoms. At the conduction-band bottom it is so large that the named shells are a poor description."]}, "run_times": {"this_property": ["Our DFT code, r²SCAN+rVV10 single point with density of states (44 atoms, 72 k-points, 546-point k-mesh for the density of states): 99 s on 16 vCPUs (Intel Xeon)."]}}